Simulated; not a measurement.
{"property": "binding of a point defect to a dislocation", "host": "GaAs", "host_structure": "zinc-blende", "dislocation": "Lomer edge dislocation", "burgers_vector": "1/2⟨110⟩, 4.01 Å long", "line": "⟨110⟩", "glide_plane": "{001}", "core": "As core", "form": "5/7 ring (rings as seen along the line)", "defect": "P in place of Ga", "series": ["Substitutes for Ga, and its vacancy, at the Lomer edge dislocation (As core) in GaAs, by defect", "P in place of Ga at the dislocations of GaAs, by dislocation"], "definition": "The defect's energy in the perfect crystal less that at its best place found at the core, each over the same cell without it, so that a positive value means attraction. The defect is defined by the atoms added and removed, and may take any shape. The main value has the Fermi level 47% of the way up each method's own gap, which is about as near to the middle as the clean cores stay neutral in HSE06, and on each side the charge that HSE06 makes stable there, among those found. The cores' own bands keep their filling. The guest has left its site and is bonded to Ga, as when it changes places with a neighbour, both at the core and in the perfect crystal. No start had the guest and that neighbour far apart, which may be lower still.", "cell": "A periodic cell of 560 atoms, 16.0 Å long along the line, has two straight dislocations of opposite sign. Each lies 20 Å from the nearest other, and the cell was strained to cancel its mean stress, except along the line. The two cores are chemically unlike, and can carry opposite charges, which shifts each one's electrostatic potential. One dislocation takes the defect.", "method": "Plane-wave PAW DFT in our DFT code, at 0 K, with no vibrations or spin–orbit coupling. Every run has a cutoff of 330 eV (the middle of its fade, and below the program's default for many elements), with our DFT code's larger frozen core for As, and Gaussian smearing of 0.01 eV. r²SCAN relaxed the structures, at its own lattice. The values in HSE06 and a dielectric-dependent r²SCAN hybrid (8.6% exact exchange, which is 1/ε∞ in r²SCAN) are single points on those. Each supercell's energy follows our DFT code's search for lower electronic states, magnetic ones included. The reference is a perfect supercell of 576 atoms with the same length along the line. Forces are under 0.02 eV/Å, at the k-point (¼, ¼, ¼). Charged cells have Kumagai and Oba's correction, with r²SCAN's static permittivity (a mean of 13.7), and the two cells are aligned by the potential at the atoms farthest from the cores. A charge counts only where our own test finds its carriers bound to the defect, and not spread through the cell or along a core. A carrier that only a hybrid's own relaxation would trap is missed.", "search": "At the core the learned potential PET-MAD made 56 relaxations, from unlike sites and from random leaps. At each charge of the main search another learned potential relaxed 36 starts. DFT relaxed 46 structures: the lowest of those and some sites picked for their strain or bonding, and at other charges its own lowest and some with a bond opened, and some in which the guest had changed places with a neighbour, on selected bonds only. The perfect crystal was searched likewise, with 18 in DFT, some from such a change of places.", "known_errors": "This kind of calculation missed its small check against measurements. In Si, r²SCAN binds neutral O 44% and neutral B 90% more strongly than measured, and neutral Au 53% more weakly, though measurements average over sites. A weaker check of sites, mostly against images of nitride alloys, passed with 9 of 10: in eight cases in GaN, AlN and diamond (four from one experiment) r²SCAN puts the solute on the observed side of the core, as its size alone would, and in GaN it picks the dislocation that gathers more Al, but not the one that gathers more Mg. Binding energies in other hosts, and the charge levels, are unchecked. In 15 repeats, a cell with 1.8 times the atoms changed r²SCAN's binding by 0.025 eV (3%) on average, and by up to 0.08 eV (20%) for a charged dopant in GaAs. In 5, a longer line changed it by 0.016 eV (1%) on average. In 29 random cases, two searches from different seeds, one twice as wide and neither with exchanges of atoms, gave main values within 0.05 eV in 25. For a vacancy and an interstitial in SiC they differed by 0.6 and 0.7 eV (19 and 66%). In 6 cases the energy at some charge differed by over 0.1 eV, so the other charges and the levels are less sure. On 67 bindings in 14 semiconductors, r²SCAN in VASP differed by 0.024 eV (2%) on average, and at most by 0.18 eV (43%), for Cu in InP. That leaves out five in which VASP ended in another spin state, and those in which it gave no value. In 58 tests of r²SCAN, PBEsol and RPBE on small cells, these settings gave forces within 0.5% of those at 600 eV with the default cores.", "doubts": ["Some of these results are doubtful; see the notes after them."], "charge": {"at_the_core": 0, "in_the_perfect_crystal": 1}, "binding_energy_eV": {"r²SCAN": 0.86, "HSE06": 0.8, "dielectric-dependent r²SCAN hybrid": 0.88}, "by_charge": {"+2": {"r²SCAN at the core": "3 Ga + 1 As at 2.32–2.38 Å, 0.0 μB, but not stable while the clean core is neutral, so the core itself may hold these carriers", "r²SCAN in the perfect crystal": "1 As + 3 Ga at 2.40–2.45 Å, 0.0 μB"}, "+1": {"r²SCAN at the core": "3 As at 2.33–2.38 Å, 1.0 μB, and metastable, as freeing carriers to a band gains 0.11 eV", "r²SCAN in the perfect crystal": "3 Ga + 1 As at 2.40–2.50 Å, 1.0 μB"}, "0": {"r²SCAN at the core": "3 Ga at 2.34–2.35 Å, 0.0 μB", "r²SCAN in the perfect crystal": "3 Ga + 1 As at 2.36–2.58 Å, 0.0 μB", "binding_eV": {"r²SCAN": 0.95, "HSE06": 0.95}}, "−1": {"r²SCAN at the core": "3 Ga at 2.33–2.34 Å, 1.0 μB, but not stable while the clean core is neutral, so the core itself may hold these carriers", "r²SCAN in the perfect crystal": "3 As at 2.41–2.43 Å, 1.0 μB, and metastable, as freeing carriers to a band gains 0.85 eV"}, "−2": {"r²SCAN at the core": "3 Ga + 1 As at 2.32–2.79 Å, 0.0 μB, but not stable while the clean core is neutral, so the core itself may hold these carriers", "r²SCAN in the perfect crystal": "leaves electrons in a band"}}, "charge_levels": {"about": "Transitions between the charges that count, in eV above the perfect crystal's valence edge, so with no shallow, hydrogen-like ones. HSE06 has only the charges that r²SCAN makes stable, or nearly so, in or near its gap, at the core or in the crystal. The core's are given only within the window in which the clean core stays neutral, as judged by the clean array's bands and by opening a bond to trap two carriers.", "r²SCAN": {"crystal's_gap": 0.96, "in_the_perfect_crystal": {"+2/+1": 0.16, "+1/0": 0.54}, "window": [0.24, 0.37], "at_the_core": "none found", "binding_eV_with_the_Fermi_level_at_the_window's_ends": [0.65, 0.78]}, "HSE06": {"crystal's_gap": 1.36, "in_the_perfect_crystal": {"+2/+1": 0.44, "+1/0": 0.78}, "window": [0.28, 0.69], "at_the_core": "none found", "binding_eV_with_the_Fermi_level_at_the_window's_ends": [0.34, 0.85]}}, "by_place": {"about": "r²SCAN's binding at each unlike place that it relaxed, with the charge 0 there and in the perfect crystal. In the crystal the guest has changed places with a neighbour, so a place where it has kept its site is omitted, unless that is the best. Where the guest has left its site, x and y are its own, and the volume is that site's. ", "columns": ["x from the core's middle (Å)", "y", "the clean site's volume (% over the crystal's)", "nearest atoms", "binding (eV)"], "rows": [[-2.6, -1.9, 18.9, "3 Ga at 2.34–2.35 Å", 0.95], [6.3, -2.2, 2.3, "3 Ga + 1 As at 2.39–2.46 Å", 0.9], [8.8, 0.7, 1.2, "3 Ga + 1 As at 2.36–2.46 Å", 0.88], [7.5, 3.6, 1.2, "1 As + 3 Ga at 2.36–2.46 Å", 0.84], [0.0, -4.8, 18.9, "1 As + 3 Ga at 2.46–2.50 Å", 0.81], [5.0, 0.8, 2.3, "1 As + 3 Ga at 2.37–2.58 Å", 0.79], [-6.7, -1.8, 5.5, "3 Ga at 2.30–2.32 Å", 0.62], [-0.2, -4.6, 8.8, "3 Ga + 1 As at 2.36–2.83 Å", 0.32]]}, "structures_in_r²SCAN": {"about": "Of the main states. Atoms are given in Å from the guest, with z along the line, and at the core y normal to {001}. The crystal's nearest neighbours are 2.45 Å apart. A Löwdin charge depends on its basis, and suits only a comparison of the two places.", "clean_core": {"period_ang": 4.01, "in_8.02_ang_of_line": {"rings_of_3_4_5_or_7_atoms": {"5": 4, "7": 4}, "atoms_without_their_four_usual_neighbours": {"As bonded to 1 As and 3 Ga": 4}}, "shortest_and_longest_bonds_ang": {"Ga–As": [2.36, 2.66], "As–As": [2.49, 2.49]}, "least_and_greatest_bond_angle_deg": [93, 127]}, "at_the_core": {"ang_from_the_core's_middle": 3.2, "side": "away from the extra half-plane (stretched)", "clean_site's_Voronoi_volume_percent_over_the_crystal's": 18.9, "clean_site's_neighbours": {"As": 4}, "nearest_atoms": "3 Ga at 2.34–2.35 Å", "ang_off_its_site": 2.96, "host_atoms_that_moved_over_0.3_bonds": 1, "Lowdin_charge_e": -0.14, "moment_added_to_the_cell_muB": 0.0, "shape": "The guest has left its site and is bonded to Ga, as when it changes places with a neighbour. The clean site is the one that it has left.", "atoms": ["P 0.00 0.00 0.00", "Ga -1.81 -1.48 0.00", "Ga -0.21 1.32 -1.93", "Ga -0.21 1.32 1.93", "As 2.64 -1.32 -0.01", "As -1.59 -2.99 -1.98", "As -1.59 -3.00 1.98", "As 0.28 -0.06 -3.96", "As 0.28 -0.06 3.96", "As -3.97 -0.15 0.00", "As 1.34 3.24 1.99", "As 1.34 3.24 -1.99", "As -2.36 2.79 -2.01", "As -2.36 2.79 2.01", "As 2.64 -2.93 1.96", "As 2.64 -2.94 -1.97"]}, "in_the_perfect_crystal": {"nearest_atoms": "3 Ga + 1 As at 2.40–2.50 Å", "ang_off_its_site": 2.56, "host_atoms_that_moved_over_0.3_bonds": 1, "Lowdin_charge_e": -0.03, "moment_added_to_the_cell_muB": 1.0, "guest's_Hirshfeld_moment_muB": 0.17, "charge_correction_eV": 0.05, "shape": "The guest has left its site and is bonded to Ga, as when it changes places with a neighbour.", "atoms": ["P 0.00 0.00 0.00", "Ga -1.14 0.71 -1.98", "Ga 2.29 0.71 0.00", "Ga -1.14 0.71 1.98", "As 0.00 -2.50 0.00", "As -1.15 3.17 -2.00", "As -1.15 3.17 2.00", "As 2.31 3.17 0.00", "As -3.46 -0.10 -2.00", "As -3.46 -0.10 2.00", "As 3.46 -0.10 -2.00", "As 0.00 -0.10 -4.00", "As 3.46 -0.10 2.00", "As 0.00 -0.10 4.00", "As -2.38 -3.41 0.00", "As 1.19 -3.41 -2.07", "As 1.20 -3.41 2.07"]}}, "notes_on_the_results": {"doubts": ["In r²SCAN the clean cell would itself take up charge at that Fermi level, so the neutral line isn't the true reference there.", "So whatever happens over about 5 Å from a core may owe more to the cell than to a lone dislocation."]}, "run_times": ["r²SCAN relaxation of the host alone in the dipole's cell, with a search for lower electronic states, in our DFT code (560 atoms): 49 s on one H200.", "a search of a defect's sites and shapes, with the learned potential PET-MAD, 2 runs (560 to 576 atoms): 173 to 231 s each on 16 vCPUs (AMD EPYC).", "r²SCAN relaxation of the defect in the dipole's cell, with a search for lower electronic states, in our DFT code, 46 runs (560 atoms): 46 to 334 s each on one H100.", "relaxations with a learned potential, and not DFT, 10 runs (560 to 576 atoms): 2 to 8 s each on one shared H100.", "r²SCAN relaxation of the host after the guest has left, in the dipole's cell, with a search for lower electronic states, in our DFT code, 4 runs (560 atoms): 47 to 277 s each on one H100.", "HSE06 single point of the defect in the dipole's cell, with a search for lower electronic states, in our DFT code, 6 runs (560 atoms): 90 to 103 s each on one H100.", "HSE06 single point of the host alone in the dipole's cell, with a search for lower electronic states, in our DFT code (560 atoms): 83 s on one H200.", "r²SCAN relaxation of carriers that the clean core traps, in the dipole's cell, with a search for lower electronic states, in our DFT code (560 atoms): 52 s on one H100.", "r²SCAN relaxation of carriers that the clean core traps, in the dipole's cell, with a search for lower electronic states, in our DFT code (560 atoms): 59 s on one H200.", "dielectric-dependent r²SCAN hybrid single point of the defect in the dipole's cell, with a search for lower electronic states, in our DFT code (560 atoms): 117 s on one H100.", "dielectric-dependent r²SCAN hybrid single point of the host alone in the dipole's cell, with a search for lower electronic states, in our DFT code (560 atoms): 116 s on one H200.", "r²SCAN relaxation of the host alone in the perfect supercell, with a search for lower electronic states, in our DFT code (576 atoms): 41 s on one H100.", "r²SCAN relaxation of the defect in the perfect supercell, with a search for lower electronic states, in our DFT code, 18 runs (576 atoms): 46 to 202 s each on one H100.", "HSE06 single point of the defect in the perfect supercell, with a search for lower electronic states, in our DFT code, 3 runs (576 atoms): 94 to 111 s each on one H100.", "HSE06 single point of the host alone in the perfect supercell, with a search for lower electronic states, in our DFT code (576 atoms): 87 s on one H200.", "dielectric-dependent r²SCAN hybrid single point of the defect in the perfect supercell, with a search for lower electronic states, in our DFT code (576 atoms): 132 s on one H100.", "dielectric-dependent r²SCAN hybrid single point of the host alone in the perfect supercell, with a search for lower electronic states, in our DFT code (576 atoms): 114 s on one H200."]}